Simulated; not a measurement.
{"formula": "Ca2ZrSi4O12", "space_group": "P2_1/m", "property": "surface energy and band edges", "of": {"face": "(0 1 0)", "termination": "half a plane of CaO2, with Si2O at 1.55 Å beneath it as cut"}, "method": {"name": "r²SCAN on a slab, with HSE06 for the band edges that are marked so", "program": "dft", "known_error": "In our tests on ten faces, ionisation energies were on average 0.4 eV off in HSE06 and 0.8 in r²SCAN, and up to 1.1 and 1.7 too low (MgO), and seven faces' affinities 0.3 and 0.4 eV off on average, and up to 0.9 and 1.2; the surface energy is untested."}, "notes": ["The cut parts groups that share a corner in the crystal, and leaves the bridging O on only one of them. Such a face may bond again in a way that wasn't found, and lie much lower.", "The band edges are the crystal's own, and leave out the face's states in the gap.", "The cut leaves half of one plane on each side, and a face that ends in a whole plane can have very different values.", "The cut breaks 5.4 Ca–O (2.34 to 2.42 Å) and 5.4 Si–O (1.64 to 1.67 Å) bonds per nm², for the two new faces together.", "The slab is bare and stoichiometric. A learned potential (PET-OMat) chose its cut and starting positions, from which r²SCAN relaxed it, with its middle held. A reconstruction may have been missed.", "The remaining notes are on the crystal's structure and ground state.", "The gap in r²SCAN is typically 20 to 30% too narrow, by our tests."], "caution": "Some of these results are doubtful; see the notes after them.", "structure": {"cell": {"a": 5.329, "b": 13.697, "c": 7.416, "beta": 109.05}, "sites": [["Ca", "2a", 0, 0, 0], ["Ca", "2e", 0.1673, 0.25, 0.3132], ["Zr", "2c", 0, 0, 0.5], ["Si", "4f", 0.4315, 0.6401, 0.8846], ["Si", "4f", 0.4338, 0.6381, 0.3199], ["O", "2e", 0.6301, 0.25, 0.6309], ["O", "2e", 0.6943, 0.25, 0.1917], ["O", "4f", 0.209, 0.5667, 0.3437], ["O", "4f", 0.2147, 0.5636, 0.7586], ["O", "4f", 0.2655, 0.1193, 0.5448], ["O", "4f", 0.2744, 0.1327, 0.1201], ["O", "4f", 0.402, 0.6266, 0.0952]], "relaxed_in": "r²SCAN", "starting_structure": "a calculated one from the Materials Project", "slab": {"atoms": 152, "thickness_A": 27.4, "surface_cell": {"a": 5.33, "b": 14.03, "gamma": 88.0}}}, "values": {"surface_energy_J_per_m2": 1.63, "ionisation_energy_eV": 7.7, "electron_affinity_eV": 2.08, "ionisation_energy_hse06_eV": 8.51, "electron_affinity_hse06_eV": 1.77, "gap_at_face_eV": 3.77, "filled_surface_states_above_valence_top_eV": 1.35, "empty_surface_states_below_conduction_bottom_eV": 0.49, "tensile_surface_stress_averaged_over_directions_N_per_m": -0.5, "outer_atoms_move_out_from_slab_middle_A": {"Ca": -0.09, "O": 0.02}}, "ground_state": {"method": "r²SCAN", "program": "dft", "energy_above_hull_meV_per_atom": 12, "magnetic_order": "none"}, "notes_on_the_results": {"notes": ["The face's states suggest that broken Si–O bonds are left dangling, and a face that rebonds can have a far lower energy and other band edges.", "Another cut of this face gives 1.58 J/m²."]}, "run_times": {"this_property": ["The learned potential PET-OMat, first guess at the structure, which DFT may not use (38 atoms): 12 s on 4 vCPUs (AMD EPYC).", "The learned potential PET-OMat, screening and relaxations of candidate slabs, 4 runs: from 6.3 min (at most 128 atoms, 1 face) to 20 min (at most 128 atoms, 12 faces) on 16 vCPUs, summing to 46 min.", "r²SCAN relaxation in a fixed cell, 8 runs (cell with vacuum): from 41 s (76 atoms, 6 k-points, 7 steps) to 2.8 min (114 atoms, 8 k-points, 10 steps) on 16 vCPUs, summing to 13 min.", "r²SCAN single point, 17 runs: from 12 s (38 atoms, 30 k-points) to 1.9 min (152 atoms, 8 k-points, cell with vacuum) on 16 vCPUs (AMD EPYC), summing to 11 min.", "r²SCAN single point with band energies, 4 runs (cell with vacuum): from 3.0 min (152 atoms, 6 k-points, bands at 17 k-points) to 5.4 min (152 atoms, 8 k-points, bands at 22 k-points) on 16 vCPUs (AMD EPYC), summing to 14 min.", "r²SCAN single point with band energies (38 atoms, 12 k-points, bands at 1 k-point): 21 s on 4 vCPUs (AMD EPYC).", "HSE06 single point with band energies (38 atoms, 12 k-points, bands at 2 k-points): 28 s on 16 vCPUs (AMD EPYC).", "HSE06 single point, 4 runs (cell with vacuum): from 77 s (76 atoms, 4 k-points) to 1.8 min (114 atoms, 2 k-points) on 16 vCPUs (AMD EPYC), summing to 6.0 min.", "Together these used 24 vCPU-hours.", "These runs were for 4 cuts of its faces together."]}}